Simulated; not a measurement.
{"formula": "HgCl2", "space_group": "Pnma", "property": "an insulator's quasiparticle gap, with spin–orbit coupling", "method": {"name": "G₀W₀ with spin–orbit coupling, starting from the crystal as relaxed in r²SCAN+rVV10", "program": "dft", "run_in": "G₀W₀ with spin–orbit coupling", "as_run": ["G₀W₀ from r²SCAN, by the DFT code, on the structure that r²SCAN+rVV10 relaxed in the DFT code, with the screening's full dependence on frequency and without phonons. Each band edge is then moved as spin–orbit coupling moves it in r²SCAN."], "by_quantity": ["band gap, least direct gap: G₀W₀ from r²SCAN, plus r²SCAN's shift by spin–orbit coupling"], "in_general": "One step of many-body perturbation theory corrects the band edges, usually r²SCAN's. With elements beyond Ni, each then moves as spin–orbit coupling moves it in r²SCAN. Excitons and phonons are left out. On 23 heavy-atom crystals it missed measured gaps by 0.2 eV on average and 0.9 at worst, mostly too wide. Beyond those, CsF's was 0.8 too narrow. Copper's filled d levels make gaps about 1 eV too narrow, probably partly because our basis is incomplete. The DFT code calculates the quasiparticle levels, and r²SCAN's with and without the coupling. Our own scripts extrapolate the first in plane waves and k-points, interpolate them onto the crystal's denser bands, and add the coupling's effect.", "caveats": ["No parameter was fitted to measurement, but r²SCAN is G₀W₀'s usual start here because it came nearest to measured gaps in tests, which may have included this crystal."]}, "notes": ["G₀W₀ from r²SCAN, by the DFT code, on the structure that r²SCAN+rVV10 relaxed in the DFT code, with the screening's full dependence on frequency and without phonons. Each band edge is then moved as spin–orbit coupling moves it in r²SCAN."], "structure": {"cell": {"a": 12.642, "b": 5.863, "c": 4.269}, "sites": [["Hg", "4c", 0.1249, 0.25, 0.0462], ["Cl", "4c", 0.2676, 0.25, 0.3831], ["Cl", "4c", 0.4833, 0.25, 0.7941]], "relaxed_in": "r²SCAN+rVV10", "starting_structure": "a measured one from the Crystallography Open Database"}, "values": {"band_gap_by_G₀W₀_plus_r²SCAN's_shift_by_spin–orbit_coupling_in_eV": 5.17, "least_direct_gap_by_G₀W₀_plus_r²SCAN's_shift_by_spin–orbit_coupling_in_eV": 5.17, "excess_of_the_least_direct_gap_over_the_band_gap_by_G₀W₀_plus_r²SCAN's_shift_by_spin–orbit_coupling_in_eV": 0}, "notes_on_the_results": {"notes": ["Band gap in G₀W₀, with spin–orbit coupling: 5.17 eV, direct, at Γ. Without the coupling the band gap is 5.17 eV. The steps and the error that follow are of that gap.", "In r²SCAN without rVV10, G₀W₀'s two edge states lie 3.20 eV apart. With bare exact exchange in place of r²SCAN's exchange and correlation they would lie 11.3 eV apart, so screening takes back 6.1 eV. The quasiparticles' weights Z are 0.77 at the top and 0.82 at the bottom.", "Convergence: 18 k-points, with the screening and the empty bands cut off at 100 eV, give an unconverged 5.06 eV. Extrapolating the mesh, from 8 and 18 points, changes that by 0.00 eV. Extrapolating the basis, by runs with harder PAW files and cutoffs of up to 260 eV on a coarser mesh, and by a remainder that is fitted to higher cutoffs in small cells, changes it by +0.10 eV. The numerical error is about ±0.06 eV, mostly from the basis."], "on_the_method": {"caveats": ["The numerical error is about ±0.06 eV, mostly from the basis."], "uncertainty_of_the_calculation": {"band gap": "0.06 eV"}}}, "run_times": {"this_calculation": ["G₀W₀@r²SCAN quasiparticle energies with their ground state, 3 runs (12 atoms): from 2.3 min (4 k-points, 787 bands, 100 eV screening cutoff) to 7.2 min (8 k-points, 787 bands, 100 eV screening cutoff) on 4 vCPUs, summing to 14 min.", "G₀W₀@r²SCAN quasiparticle energies with their ground state, 2 runs (12 atoms): 2.6 min (18 k-points, 787 bands, 100 eV screening cutoff) and 3.2 min (4 k-points, 1,591 bands, 165 eV screening cutoff) on 16 vCPUs (AMD EPYC).", "G₀W₀@r²SCAN quasiparticle energies with their ground state (12 atoms, 4 k-points, 3,081 bands, 260 eV screening cutoff): 10 min on 60 vCPUs (AMD EPYC).", "r²SCAN+rVV10 single point with band energies (12 atoms, 32 k-points, bands at 8 k-points): 15 s on 4 vCPUs (Intel Xeon).", "r²SCAN single point, 2 runs (12 atoms): 5 s (32 k-points) and 15 s (150 k-points) on 4 vCPUs.", "r²SCAN single point with band energies (12 atoms, 32 k-points, bands at 72 k-points): 7 s on 16 vCPUs (AMD EPYC).", "r²SCAN single point with band energies (12 atoms, 32 k-points, bands at 4 k-points): 10 s on 4 vCPUs (Intel Xeon).", "r²SCAN+SOC single point with band energies (12 atoms, 32 k-points, with a search for the band edges over many further k-points): 96 s on 16 vCPUs (AMD EPYC).", "Together these used 13 vCPU-hours."]}}